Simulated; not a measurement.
{"formula": "TiGe2", "space_group": "P6_222", "property": "surface energy and work function", "of": {"face": "(0 0 0 1)", "termination": "TiGe2, with TiGe2 at 2.26 Å beneath it as cut"}, "method": {"name": "r²SCAN on a slab", "program": "dft", "known_error": "In our r²SCAN tests, work functions were 0.2 eV too low on average and up to 0.7 (37 faces of 16 crystals), and five elements' mean surface energies within 21% of measurement; compounds' are untested."}, "notes": ["The surface stress is rough: in our test on one face of a metal, it went from 0.8 to 1.9 N/m with the mesh and the thickness.", "The cut breaks 19.1 Ti–Ge (2.67 Å), 9.5 Ge–Ge (2.67 Å) and 9.5 Ti–Ti (3.34 Å) bonds per nm², for the two new faces together.", "The slab is bare and stoichiometric. A learned potential (PET-OMat) chose its cut and starting positions, from which r²SCAN relaxed it. A reconstruction may have been missed, and no other thickness was tried."], "caution": "The crystal's structure or ground state is in some doubt; see the notes after the results.", "structure": {"cell": {"a": 4.918, "c": 6.782}, "sites": [["Ti", "3c", 0.5, 0, 0], ["Ge", "6i", 0.1661, 0.3322, 0]], "relaxed_in": "r²SCAN", "starting_structure": "a calculated one from the Alexandria database", "slab": {"atoms": 18, "thickness_A": 13.6, "surface_cell": {"a": 4.92, "b": 4.92, "gamma": 120.0}}}, "values": {"surface_energy_J_per_m2": 1.59, "work_function_eV": 4.09, "tensile_surface_stress_averaged_over_directions_N_per_m": 2.2, "outer_atoms_move_out_from_slab_middle_A": {"Ti": -0.07, "Ge": 0.06}}, "ground_state": {"method": "r²SCAN", "program": "dft", "energy_above_hull_meV_per_atom": 62, "magnetic_order": "none"}, "notes_on_the_results": {"notes": ["The remaining notes are on the crystal's structure and ground state.", "Another structure of this formula, one built by analogy with a form of HfGe₂, in space group Cmcm, lies 24 meV per atom below the crystal.", "Another structure of this formula, one from the Materials Project in space group Fddd, lies 14 meV per atom below the crystal."]}, "run_times": {"this_property": ["The learned potential PET-OMat, first guess at the structure, which DFT may not use (9 atoms): 10 s on 4 vCPUs (AMD EPYC).", "The learned potential PET-OMat, screening and relaxations of candidate slabs, 3 runs (at most 112 atoms): from 32 s (1 face) to 2.2 min (14 faces) on 16 vCPUs, summing to 3.7 min.", "r²SCAN relaxation in a fixed cell, 5 runs (cell with vacuum): from 26 s (18 atoms, 64 k-points, 7 steps) to 2.1 min (27 atoms, 48 k-points, 7 steps) on 16 vCPUs (AMD EPYC), summing to 6.5 min.", "r²SCAN single point, 7 runs: from 21 s (18 atoms, 121 k-points, cell with vacuum) to 74 s (45 atoms, 49 k-points, cell with vacuum) on 16 vCPUs (AMD EPYC), summing to 6.8 min.", "r²SCAN single point, 2 runs (9 atoms): 21 s (1,210 k-points) and 84 s (1,408 k-points) on 4 vCPUs (AMD EPYC).", "Together these used 4.7 vCPU-hours.", "These runs were for 5 cuts of its faces together."]}}